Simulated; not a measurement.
{"material": "amorphous Tb₂O₃ on GaN", "family": "amorphous insulators on GaN and silicon carbide", "design": {"channel": "GaN", "host": "Tb", "guest": null, "share": 0.5, "nitrogen": 0}, "what": "one cell of amorphous Tb₂O₃", "formula": "Tb38O57", "method": "Quenched from the melt with the learned potential PET-MAD, which also gave the vibrations, and relaxed with its cell in r²SCAN (our DFT code). The gap with vibrations is from one snapshot, so its difference from the gap at rest is noisy. A gap is at Γ. It passes over one filled level for every 20 anions, and up to as many empty ones that are spread over fewer than ten atoms. The optical permittivity is from r²SCAN in VASP.", "check_against_measurements": {"summary": "Barriers for holes were compared with 18 photoemission values from three groups, mostly of simple oxides on GaN. A change of insulator within one group's values was 0.63 eV off, against 1.03 eV for predicting no change, but among the metal oxides alone it was hardly better than predicting no change. Barriers for electrons failed the same check (1.6 eV off, no better than no change), and oxynitrides, the interface's own dipole and the other properties are unchecked.", "properties": {"barrier for holes": {"bar": "missed, with an error in a change of 0.63 eV, where 0.5 was allowed and predicting no change gives 1.03", "least_change_taken_as_resolved": "0.65 eV"}}, "failed": {"barrier for electrons": "an error in a change of 1.63 eV, against a bar of 0.50 and 1.60 for predicting no change"}}, "known_limit": "Against 12 measured cases on GaN and SiC, ten of this method's conduction edges were within about 0.8 eV, as often high as low. MgO's was about 3 eV too low, and that of an oxide of Al and Ti 1.5 eV too high. So a change in the barrier for electrons between insulators was no better than predicting none. Where our DFT code holds a lanthanide's 4f shell in the core, it uses pslibrary's PAW files with an added f projector. That projector was set by agreement with VASP, so a repeat in VASP isn't wholly independent.", "caveats": ["The learned potential treated Tb as Y. DFT has Tb with its 4f shell in the core, so the edges leave out any 4f levels.", "By our own rule, a cell is partly crystallised if its cations' strongest Bragg peak is over half a perfect crystal's. Glassy ones have 0.15 to 0.4 of it, and some lie between.", "The hybrid's gaps of these glasses can miss those of real films by about 2 eV either way. Silica's is 9.9 eV against a measured 8.9 (Afanas'ev and Stesmans, 2000), and MgO's barriers on GaN are 2.3 eV for holes and 0.1 for electrons, against a measured 1.2 and 2.8 (Supardan and colleagues, 2019)."], "quench_ps": 13.8, "partly_crystallised": true, "density_g_cm3": 7.772, "optical_permittivity_zz": 3.868, "gap_ev": {"r2scan": 3.727, "hse06": 4.701, "dielectric_dependent_pbe0": 5.51, "dielectric_dependent_pbe0_with_vibrations": 5.187}, "cations": {"Tb": {"anions_around": 6.184, "median_bond_angstrom": 2.303}}, "largest_force_left_ev_angstrom": 0.015, "structure_from_learned_potential": {"lattice_angstrom": [[11.34, 0.0, 0.0], [0.0, 11.34, 0.0], [0.0, 0.0, 11.34]], "sites_fractional": [["O", 0.7806, 0.82, 0.3992], ["Tb", 0.6652, 0.5308, 0.7851], ["Tb", 0.7959, 0.968, 0.8442], ["O", 0.158, 0.0853, 0.9734], ["Tb", 0.4037, 0.826, 0.3351], ["Tb", 0.1357, 0.8084, 0.5821], ["O", 0.9527, 0.8946, 0.6993], ["O", 0.6435, 0.1913, 0.3176], ["O", 0.5387, 0.7594, 0.1967], ["O", 0.2805, 0.3385, 0.0091], ["Tb", 0.6576, 0.4437, 0.0636], ["O", 0.7648, 0.6294, 0.6565], ["Tb", 0.9192, 0.2378, 0.3411], ["O", 0.3377, 0.0115, 0.2679], ["Tb", 0.1538, 0.6647, 0.0925], ["Tb", 0.6719, 0.3825, 0.3484], ["Tb", 0.8715, 0.7416, 0.0297], ["O", 0.8575, 0.0741, 0.2307], ["Tb", 0.3905, 0.434, 0.8879], ["O", 0.0291, 0.2671, 0.181], ["Tb", 0.1027, 0.5361, 0.8109], ["Tb", 0.9748, 0.5817, 0.3295], ["O", 0.0416, 0.3698, 0.9171], ["O", 0.7259, 0.8, 0.9132], ["O", 0.4228, 0.9406, 0.9559], ["O", 0.7869, 0.4505, 0.9187], ["O", 0.7706, 0.8415, 0.1686], ["O", 0.1777, 0.8338, 0.9628], ["Tb", 0.9607, 0.0705, 0.5942], ["O", 0.2763, 0.8801, 0.4751], ["Tb", 0.0912, 0.9538, 0.8472], ["O", 0.0636, 0.5058, 0.1767], ["O", 0.5592, 0.5058, 0.2323], ["O", 0.062, 0.182, 0.4628], ["O", 0.992, 0.4354, 0.6858], ["O", 0.5393, 0.5502, 0.959], ["O", 0.5811, 0.024, 0.182], ["O", 0.7992, 0.3151, 0.4728], ["Tb", 0.1859, 0.2485, 0.864], ["Tb", 0.7021, 0.1662, 0.1116], ["Tb", 0.9309, 0.422, 0.0655], ["Tb", 0.8446, 0.7758, 0.5708], ["O", 0.1004, 0.9977, 0.2169], ["O", 0.0071, 0.74, 0.2055], ["O", 0.861, 0.2078, 0.9869], ["Tb", 0.3792, 0.6111, 0.613], ["O", 0.4852, 0.4782, 0.7136], ["Tb", 0.3276, 0.7878, 0.8417], ["Tb", 0.9922, 0.1043, 0.0829], ["O", 0.522, 0.9614, 0.4366], ["O", 0.0625, 0.1833, 0.7227], ["O", 0.4434, 0.7821, 0.6869], ["O", 0.8171, 0.1282, 0.724], ["O", 0.2964, 0.5309, 0.2073], ["O", 0.3309, 0.2878, 0.2933], ["Tb", 0.1897, 0.0449, 0.392], ["Tb", 0.8532, 0.4775, 0.5631], ["O", 0.3783, 0.2415, 0.8093], ["O", 0.0126, 0.6245, 0.9595], ["O", 0.0349, 0.9346, 0.4631], ["Tb", 0.4541, 0.1495, 0.3422], ["O", 0.337, 0.1366, 0.5153], ["O", 0.4201, 0.6487, 0.4302], ["O", 0.5392, 0.1082, 0.6874], ["Tb", 0.405, 0.299, 0.6228], ["Tb", 0.6917, 0.9925, 0.341], ["Tb", 0.6926, 0.1991, 0.5917], ["O", 0.6654, 0.0432, 0.9543], ["Tb", 0.8831, 0.2974, 0.8132], ["O", 0.2938, 0.4322, 0.5238], ["O", 0.2991, 0.6107, 0.9478], ["O", 0.5719, 0.2748, 0.0052], ["Tb", 0.4287, 0.6247, 0.1125], ["O", 0.7359, 0.3708, 0.6931], ["Tb", 0.1205, 0.345, 0.568], ["O", 0.5251, 0.3315, 0.472], ["Tb", 0.5035, 0.1233, 0.8862], ["O", 0.802, 0.0725, 0.4857], ["O", 0.7986, 0.5875, 0.1319], ["O", 0.7818, 0.3417, 0.1893], ["O", 0.0101, 0.4216, 0.43], ["Tb", 0.3946, 0.4632, 0.3604], ["Tb", 0.4143, 0.9671, 0.6033], ["Tb", 0.7004, 0.6828, 0.2701], ["Tb", 0.2651, 0.957, 0.0961], ["O", 0.3026, 0.7776, 0.1681], ["Tb", 0.6029, 0.8852, 0.0546], ["O", 0.9929, 0.6798, 0.5079], ["O", 0.2354, 0.4082, 0.7516], ["O", 0.9357, 0.941, 0.9667], ["O", 0.2339, 0.9232, 0.7201], ["Tb", 0.946, 0.8976, 0.2882], ["O", 0.7867, 0.5516, 0.389], ["Tb", 0.2017, 0.3597, 0.1738], ["O", 0.2104, 0.6705, 0.7013]]}, "structure_after_r2scan": {"lattice_angstrom": [[11.623, -0.31, 0.048], [-0.31, 11.266, 0.035], [0.048, 0.035, 11.35]], "sites_fractional": [["O", 0.7842, 0.817, 0.4019], ["Tb", 0.6633, 0.5178, 0.779], ["Tb", 0.8053, 0.9925, 0.8613], ["O", 0.1618, 0.0884, 0.9742], ["Tb", 0.4024, 0.8249, 0.335], ["Tb", 0.1335, 0.8103, 0.5864], ["O", 0.9635, 0.8961, 0.6995], ["O", 0.6515, 0.1841, 0.3199], ["O", 0.5384, 0.756, 0.2038], ["O", 0.2702, 0.3513, 0.0136], ["Tb", 0.6542, 0.4445, 0.0615], ["O", 0.7645, 0.6244, 0.6556], ["Tb", 0.9189, 0.2338, 0.3439], ["O", 0.3405, 0.0088, 0.2686], ["Tb", 0.1523, 0.6699, 0.0932], ["Tb", 0.6786, 0.3797, 0.3429], ["Tb", 0.872, 0.749, 0.0283], ["O", 0.8599, 0.073, 0.226], ["Tb", 0.3834, 0.443, 0.8853], ["O", 0.0187, 0.2762, 0.1771], ["Tb", 0.0973, 0.5382, 0.8132], ["Tb", 0.9795, 0.5887, 0.3355], ["O", 0.033, 0.3659, 0.9198], ["O", 0.7323, 0.8111, 0.9165], ["O", 0.4175, 0.9423, 0.9568], ["O", 0.784, 0.4395, 0.9162], ["O", 0.7683, 0.8415, 0.1688], ["O", 0.1745, 0.8332, 0.964], ["Tb", 0.9638, 0.0697, 0.5916], ["O", 0.2742, 0.8789, 0.4744], ["Tb", 0.0945, 0.9544, 0.8484], ["O", 0.0675, 0.5121, 0.1842], ["O", 0.5627, 0.5034, 0.2349], ["O", 0.0658, 0.1853, 0.4587], ["O", 0.9904, 0.4328, 0.688], ["O", 0.5374, 0.5497, 0.9591], ["O", 0.5863, 0.0165, 0.1789], ["O", 0.8011, 0.3168, 0.4694], ["Tb", 0.1812, 0.2544, 0.8658], ["Tb", 0.7043, 0.162, 0.1057], ["Tb", 0.9312, 0.4377, 0.067], ["Tb", 0.8457, 0.7791, 0.5764], ["O", 0.1033, 0.0073, 0.217], ["O", 0.0065, 0.7465, 0.2049], ["O", 0.8563, 0.1678, 0.9656], ["Tb", 0.3705, 0.6061, 0.6175], ["O", 0.4844, 0.4765, 0.7097], ["Tb", 0.3244, 0.7922, 0.8432], ["Tb", 0.9964, 0.1079, 0.0825], ["O", 0.5224, 0.9644, 0.4364], ["O", 0.065, 0.1861, 0.719], ["O", 0.4377, 0.7837, 0.6881], ["O", 0.8171, 0.1263, 0.7125], ["O", 0.3007, 0.5283, 0.2177], ["O", 0.3275, 0.2794, 0.2938], ["Tb", 0.1948, 0.0493, 0.3919], ["Tb", 0.8589, 0.4798, 0.5627], ["O", 0.3712, 0.2475, 0.8146], ["O", 0.0066, 0.6182, 0.9665], ["O", 0.0377, 0.934, 0.4625], ["Tb", 0.4596, 0.1485, 0.3424], ["O", 0.3414, 0.1317, 0.5126], ["O", 0.4132, 0.6469, 0.4357], ["O", 0.5299, 0.1216, 0.6843], ["Tb", 0.4132, 0.2894, 0.6227], ["Tb", 0.6925, 0.9853, 0.3367], ["Tb", 0.6955, 0.1915, 0.5828], ["O", 0.6522, 0.0415, 0.9477], ["Tb", 0.879, 0.2975, 0.8108], ["O", 0.3, 0.4208, 0.5282], ["O", 0.2986, 0.617, 0.9505], ["O", 0.5724, 0.2672, 0.0091], ["Tb", 0.426, 0.6231, 0.1141], ["O", 0.7342, 0.3644, 0.6882], ["Tb", 0.1217, 0.3467, 0.5705], ["O", 0.5272, 0.3263, 0.4625], ["Tb", 0.4968, 0.1254, 0.8862], ["O", 0.8128, 0.074, 0.4746], ["O", 0.7932, 0.5892, 0.1261], ["O", 0.7798, 0.3411, 0.1777], ["O", 0.0147, 0.4259, 0.4347], ["Tb", 0.402, 0.4573, 0.3642], ["Tb", 0.4113, 0.9655, 0.6021], ["Tb", 0.701, 0.6797, 0.2693], ["Tb", 0.2648, 0.9608, 0.0972], ["O", 0.3051, 0.7788, 0.1666], ["Tb", 0.6006, 0.8785, 0.0489], ["O", 0.9862, 0.6775, 0.5188], ["O", 0.2313, 0.4215, 0.757], ["O", 0.946, 0.9375, 0.974], ["O", 0.2371, 0.9252, 0.7211], ["Tb", 0.9456, 0.9028, 0.2893], ["O", 0.7957, 0.5491, 0.3825], ["Tb", 0.1978, 0.3609, 0.183], ["O", 0.2059, 0.6715, 0.7017]]}, "run_times": ["r²SCAN and HSE06 on the channel's crystal in our DFT code (4 atoms): 11 s on 16 vCPUs (Intel Xeon).", "melt, quench and vibrations of the glass with PET-MAD, 6 runs (95 atoms): 2,027 to 2,539 s each on 4 vCPUs (AMD EPYC).", "r²SCAN relaxation of the glass in our DFT code, 6 runs (95 atoms): 109 to 561 s each on 16 vCPUs (AMD EPYC, Intel Xeon).", "levels of the glass in our DFT code, once with HSE06 and twice with dielectric-dependent PBE0, 6 runs (95 atoms): 208 to 405 s each on 16 vCPUs (AMD EPYC).", "melt and quench of the insulator on the channel with PET-MAD, 10 runs (277 atoms): 827 to 2,164 s each on 16 vCPUs (AMD EPYC, Intel Xeon).", "r²SCAN relaxation of the stack in our DFT code, 10 runs (367 atoms): 367 to 754 s each on 16 vCPUs (AMD EPYC, Intel Xeon)."]}